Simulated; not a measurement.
{"formula": "Sr2ZrSnO6", "space_group": "Fm-3m", "property": "band gap under pressure", "method": {"name": "r²SCAN, from cells of slightly less and more volume with the shape and atoms relaxed, at 0 K", "program": "dft", "known_error": "In our tests of r²SCAN on nine mostly stiff crystals without moments, the gap's dE/d ln V was on average 1.0 eV from the measured one and its dE/dP 7 meV per GPa, though a soft crystal's error per GPa can be many times that."}, "notes": ["The slopes leave out spin–orbit coupling, which can change them.", "The remaining notes are on the crystal's structure and ground state.", "The gap in r²SCAN is typically 20 to 30% too narrow, by our tests."], "values": {"gap_slope_with_pressure_meV_per_GPa": 61.6, "gap_slope_with_log_volume_eV": -10.3, "least_direct_gap_slope_with_log_volume_eV": -10.3, "hydrostatic_bulk_modulus_GPa": 168}, "structure": {"cell": {"a": 8.204}, "sites": [["Sr", "8c", 0.25, 0.25, 0.25], ["Zr", "4a", 0, 0, 0], ["Sn", "4b", 0.5, 0.5, 0.5], ["O", "24e", 0.2518, 0, 0]], "relaxed_in": "r²SCAN", "starting_structure": "a calculated one from the Materials Project"}, "ground_state": {"method": "r²SCAN", "program": "dft", "energy_above_hull_meV_per_atom": 33, "band_gap_eV": 5.01, "band_gap_with_spin_orbit_eV": 5.01, "magnetic_order": "none"}, "notes_on_the_results": {"notes": ["With 2% less and more volume (steps of 0.02 in ln V), and the shape and atoms relaxed, the pressure changes by +3.50 and −3.20 GPa, which is a bulk modulus of 168 GPa.", "The r²SCAN gap changes by +207 meV when squeezed and by −206 meV when stretched, so dE/d ln V is −10.32 eV and dE/dP is 61.6 meV per GPa.", "The gap stays direct, so the least direct gap has nearly the same slope.", "The remaining notes are on the crystal's structure and ground state.", "The crystal lies 33 meV per atom above another structure of this formula, one from Alexandria in space group P2_1/c."]}, "run_times": {"this_property": ["r²SCAN relaxation in a fixed cell, 3 runs (10 atoms, 7×7×7 k-mesh): from 7 s (1 step) to 12 s (3 steps) on 4 vCPUs (AMD EPYC), summing to 28 s.", "r²SCAN single point with band energies, 3 runs (10 atoms, 4×4×4 k-mesh, bands at 22 k-points): 7 s each on 4 vCPUs (AMD EPYC), summing to 21 s.", "Together these used 3.3 vCPU-minutes."]}}